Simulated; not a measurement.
{"formula": "BeTe", "space_group": "P6_3mc", "property": "lattice thermal conductivity", "of": {"temperature_K": 300}, "method": {"name": "the phonons' Boltzmann equation with three-phonon, four-phonon and isotope scattering, and wave-like tunnelling between branches, on forces from r²SCAN", "program": "The DFT code, phono3py 4.13 and FourPhonon 1.3, with our own scripts for the force constants", "known_error": "In our test of r²SCAN near 300 K on 44 crystals that are bonded in three dimensions, it lay typically 13% above single crystals' measured values and 50% above polycrystals', and one in ten was off by a factor of 2."}, "notes": ["The conductivity is a mean over directions, for the perfect lattice as it is at 0 K, whether or not that survives to this temperature.", "The force constants were fitted to the forces in 108 randomly displaced supercells, with Born charges found by perturbation theory with r²SCAN.", "The strongest bonds set the cubic forces' share, which says little of a loosely held atom.", "The carriers' medians are weighted by the heat that each mode carries, and that of the free path needn't be the product of the other two. These medians follow whichever modes still carry the heat, so more scattering can raise them.", "Branches are counted from the lowest at each wavevector.", "The phonons' mesh has 3,971 wavevectors, and a listed mode's share of the heat is that of all its equivalent wavevectors together. The modes nearest Γ also stand for the longer waves that the mesh misses, so their shares, and those of the lowest frequencies, depend on the mesh.", "The grains' walls are taken to scatter every phonon. The values by axis within one grain have the bulk crystal's tunnelling.", "Wavevectors q are in the reciprocal axes of the conventional cell.", "The values leave out spin–orbit coupling.", "The remaining notes are on the crystal's structure and ground state.", "The gap in r²SCAN is typically 20 to 30% too narrow, by our tests.", "With spin–orbit coupling a gap in r²SCAN is usually too narrow, so it needn't be nearer the real one than the gap without."], "values": {"conductivity_W_per_m_K": 60, "conductivity_by_axis_W_per_m_K": {"a": 61, "b": 61, "c": 58}, "isotopically_pure_conductivity_W_per_m_K": 120, "conductivity_in_100_nm_grains_W_per_m_K": 23, "conductivity_by_axis_within_one_100_nm_grain_W_per_m_K": {"a": 23, "b": 23, "c": 22}, "frequency_below_which_heat_is_carried_in_100_nm_grains_cm-1": {"50%": 97, "90%": 134}, "percent_of_heat_by_the_lowest_three_branches_in_100_nm_grains": 55, "lattice_thermal_diffusivity_mm2_per_s": 40, "isochoric_heat_capacity_MJ_per_m3_K": 1.52, "heat_carriers": {"median_free_path_nm": 140, "median_speed_km_per_s": 2.2, "median_lifetime_ps": 63, "percent_of_heat_capacity_that_carries_half_the_heat": 8.2}, "frequency_below_which_heat_is_carried_cm-1": {"50%": 89, "90%": 124}, "percent_of_heat_by_frequency_cm-1": {"0 to 20": 4, "20 to 40": 14, "40 to 60": 11, "60 to 80": 13, "80 to 100": 21, "100 to 120": 24, "120 to 140": 10, "over 140": 3}, "percent_of_heat_by_branch": {"1": 20, "2": 21, "3": 21, "4": 19, "5": 14, "6": 3, "7 to 12": 1}, "modes_that_carry_the_most_heat": [{"branch": 3, "at": "q = (1/19, 0, 1/11)", "equivalent_wavevectors": 12, "frequency_cm-1": 32, "speed_km_per_s": 4.6, "lifetime_ps": 320, "percent_of_heat": 2.4}, {"branch": 3, "at": "q = (1/19, 0, 0)", "equivalent_wavevectors": 6, "frequency_cm-1": 25, "speed_km_per_s": 4.8, "lifetime_ps": 490, "percent_of_heat": 2.4}, {"branch": 2, "at": "q = (1/19, 0, 1/11)", "equivalent_wavevectors": 12, "frequency_cm-1": 22, "speed_km_per_s": 3.2, "lifetime_ps": 330, "percent_of_heat": 1.2}, {"branch": 1, "at": "q = (1/19, 0, 0)", "equivalent_wavevectors": 6, "frequency_cm-1": 14, "speed_km_per_s": 2.7, "lifetime_ps": 700, "percent_of_heat": 1.1}, {"branch": 1, "at": "q = (1/19, 0, 1/11)", "equivalent_wavevectors": 12, "frequency_cm-1": 19, "speed_km_per_s": 2.7, "lifetime_ps": 380, "percent_of_heat": 1.0}, {"branch": 2, "at": "q = (1/19, 0, 0)", "equivalent_wavevectors": 6, "frequency_cm-1": 15, "speed_km_per_s": 2.8, "lifetime_ps": 570, "percent_of_heat": 1.0}, {"branch": 3, "at": "q = (0, 0, 1/11)", "equivalent_wavevectors": 2, "frequency_cm-1": 25, "speed_km_per_s": 5.3, "lifetime_ps": 410, "percent_of_heat": 0.8}, {"branch": 2, "at": "q = (1/19, 1/19, 1/11)", "equivalent_wavevectors": 12, "frequency_cm-1": 30, "speed_km_per_s": 3.0, "lifetime_ps": 250, "percent_of_heat": 0.7}], "heat_capacity_weighted_anharmonic_linewidth_percent_of_frequency": 0.25, "cubic_forces_at_classical_thermal_displacements_percent_of_harmonic": 17, "four_phonon_percent_of_heat_carrying_phonons_scattering": 10, "tunnelling_percent_of_conductivity": 0}, "structure": {"cell": {"a": 3.987, "c": 6.582}, "sites": [["Be", "2b", "1/3", "2/3", 0], ["Te", "2b", "1/3", "2/3", 0.3736]], "relaxed_in": "r²SCAN", "starting_structure": "a calculated one from the Materials Project"}, "ground_state": {"method": "r²SCAN", "program": "dft", "energy_above_hull_meV_per_atom": 6, "magnetic_order": "none"}, "notes_on_the_results": {"notes": ["The conductivity would be 14% higher without four-phonon scattering, and 9% lower in the relaxation-time approximation.", "Our own correction for the longest sound waves, which phono3py's mesh samples poorly, gives 5% of the conductivity.", "By the fitted force constants, the lowest optical mode at Γ is 70 cm⁻¹, moving the atoms mostly perpendicular to c, with 95% of its kinetic energy on Te; and the lowest mode of the waves that double the cell, at A, is 54 cm⁻¹, moving the atoms mostly perpendicular to c, with 94% of its kinetic energy on Te.", "A separate calculation of its harmonic spectrum, by frozen waves, found no imaginary mode at its own wavevectors.", "The remaining notes are on the crystal's structure and ground state.", "The crystal lies 6 meV per atom above another structure of this formula, one from the Materials Project in space group F-43m."]}, "run_times": {"this_property": ["Drawing of randomly displaced supercells: 1 s on 4 vCPUs (AMD EPYC).", "r²SCAN single point, 106 runs: from 10 s (16 atoms, 16 k-points) to 30 s (32 atoms, 12 k-points) on 4 vCPUs (AMD EPYC), summing to 33 min.", "r²SCAN single point, 6 runs (32 atoms): from 14 s (18 k-points) to 40 s (36 k-points) on 16 vCPUs, summing to 2.1 min.", "r²SCAN DFPT permittivity and Born charges with their ground state (4 atoms, 144 k-points, 600-point k-mesh for the density and further k-points of its own for the field's response): 29 s on 4 vCPUs (AMD EPYC).", "phono3py and FourPhonon, phonon Boltzmann transport with three-phonon scattering and randomly sampled four-phonon processes, after a fit of force constants to given forces (4 atoms, 3,971 three-phonon q-points): 3.5 min on 16 vCPUs (AMD EPYC).", "Together these used 3.7 vCPU-hours."]}}